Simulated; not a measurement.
{"material": "P6/mmm LaCu₂(0001) on P6₄22 TaSi₂(0001)", "family": "joints between two conductors", "design": {"substrate": "TaSi2", "film": "LaCu2", "fit": 1}, "method": "One abrupt interface between two stoichiometric slabs in vacuum, at 0 K, with the film strained to the substrate. Indices are on the axes of each space group's standard setting. Each crystal was relaxed beforehand in r²SCAN+rVV10 in VASP. The learned potential PET-MAD ranked its faces and endings, and with D3 chose the arrangement, and but for magnetic metals and some other magnets set the film's thinning and inner displacements and each slab's far face, which DFT holds as they are. r²SCAN+rVV10 in our DFT code (PAW, 480 eV, dipole correction) relaxed up to 6 Å on each side of the interface, and the same atoms of each slab alone, for up to three pairs of endings. The values are those of the pair with the highest work of separation less the cost of its two cuts, which is the potential's less what the bare slabs gain in DFT.", "check_against_measurements": {"summary": "The works were compared with published values for 30 pairs. The 6 pairs of solid elements, whose values rest on estimated surface energies, were 0.27 J/m² off (root mean square), but the 24 of a metal on a carbide, nitride or boride, mostly measured as liquid drops and then raised by 28% (the median by which the solid metals' calculated surface energies exceed their liquids' measured surface tensions), were 1.3 J/m² too high on average, and their differences hardly beat predicting none (1.15 against 1.26 J/m²). The work functions of 41 faces, nearly all of elements, were 0.31 eV off, and 0.11 eV too low on average. Works between other compounds, and the distance, are unchecked. About a fifth of the library was added after this comparison: most of its magnets, ordered alloys and semimetals, every crystal of over 24 atoms, and those with Pr, Nd or a noble gas.", "properties": {"work of separation": {"bar": "missed, with an error in a change of 1.18 J/m², against a bar of 0.45 and 1.44 for predicting no change", "least_change_taken_as_resolved": "1.45 J/m²"}, "contact potential": {"bar": "missed, with an error in a change of 0.41 eV, against a bar of 0.30 and 0.82 for predicting no change", "least_change_taken_as_resolved": "0.45 eV"}}}, "warnings": ["Nothing tests how far the two crystals would react in time, or whether this interface could be grown. Other faces, endings or oxygen contents can give very different values."], "substrate": {"formula": "TaSi2", "space_group": "P6_422", "lattice_lengths_A": [4.767, 4.767, 6.553], "face": "(0001)", "cells_in_the_ending": 1, "outer_planes_before_relaxing": "TaSi₂, TaSi₂ at 2.2 Å", "on_the_relaxed_bare_face": "each element's outermost atom lies at a depth of 0.0 Å for Si and 0.2 Å for Ta", "bare_work_function_eV": 4.32}, "film": {"formula": "LaCu2", "space_group": "P6/mmm", "lattice_lengths_A": [4.283, 4.283, 3.848], "face": "(0001)", "cells_in_the_ending": 1, "outer_planes_before_relaxing": "Cu₂, La at 1.9 Å", "on_the_relaxed_bare_face": "each element's outermost atom lies at a depth of 0.0 Å for Cu and 1.9 Å for La", "note": "The lattice lengths are the unstrained crystal's, and the bare levels the strained film's.", "bare_work_function_eV": 4.28}, "fit": "4 cells of LaCu₂(0001) on 3 of TaSi₂(0001), with [2-1-10] along [1-100], in 59.0 Å² and 90 atoms; the film is strained by −3.6% and −3.6% in the plane and +5.8% along its normal", "values": {"work_of_separation_J_per_m2": 3.6, "shortest_distance_across_A": 2.29, "contact_potential_eV": -0.03}, "standard_errors": {}, "definitions": {"work_of_separation_J_per_m2": "The energy to part the interface into two relaxed slabs, with the film still strained.", "shortest_distance_across_A": "The shortest distance between an atom of the substrate and one of the film.", "contact_potential_eV": "The film's work function less the substrate's, on the bare faces that join."}, "search": ["the learned potential PET-MAD, with D3's dispersion, relaxed 32 placings of 2 pairs of endings, and has a work of separation of 3.74 J/m² for this one", "TaSi₂ ends, before relaxing and in one cell of its face, in TaSi₂, TaSi₂ at 2.2 Å", "LaCu₂ ends, before relaxing and in one cell of its face, in Cu₂, La at 1.9 Å"], "other_endings": ["in the same DFT with LaCu₂ ending in La, Cu₂ at 1.9 Å, which ranks 0.86 J/m² behind: contact potential −1.37 eV and work of separation 2.72 J/m², with a bare work function of 2.95 eV for LaCu₂ and La–Si nearest across (its joined cell's furthest atom, of Si, moved 0.36 Å)"], "bonding": "shortest distance across 2.29 Å (Cu–Si, the film's atom first); contacts within 1.17 times their covalent radii and 0.7 Å of both atoms' shortest: Cu–Si 20.3 per nm² at 2.29–2.37 Å, Cu–Ta 13.5 per nm² at 2.52–3.00 Å", "structure": {"cell_A": [[0.0, 8.257, 0.0], [-7.151, -4.129, 0.0], [0.0, 0.0, 35.84]], "symbols": "Ta Si Si Ta Si Si Ta Si Si Ta Si Si Ta Si Si Ta Si Si Ta Si Si Ta Si Si Ta Si Si Ta Si Si Ta Si Si Ta Si Si Ta Si Si Ta Si Si Ta Si Si Ta Si Si Ta Si Si Ta Si Si La Cu Cu La Cu Cu La Cu Cu La Cu Cu La Cu Cu La Cu Cu La Cu Cu La Cu Cu La Cu Cu La Cu Cu La Cu Cu La Cu Cu", "substrate_atoms": 54, "positions_from_the_learned_potential_A": [[-3.57, 2.06, 6.73], [-6.0, 3.4, 6.62], [-1.16, 0.73, 6.62], [-2.38, 0.0, 8.82], [-2.38, 2.82, 8.82], [-4.77, 1.31, 8.82], [-1.19, 2.06, 10.99], [-3.52, 3.47, 10.99], [-3.63, 0.67, 10.99], [-3.58, 2.06, 13.18], [-6.02, 3.47, 13.17], [-1.13, 0.66, 13.15], [-2.39, -0.0, 15.3], [-2.38, 2.82, 15.33], [-4.79, 1.33, 15.39], [-1.18, 2.08, 17.46], [-3.48, 3.48, 17.5], [-3.54, 0.69, 17.5], [-5.96, -2.06, 6.73], [-1.23, 3.4, 6.62], [-3.54, 4.86, 6.62], [-4.77, 4.13, 8.82], [-4.76, -1.31, 8.82], [-0.0, 1.31, 8.82], [-3.58, 6.19, 10.99], [-5.91, -0.66, 10.99], [-6.01, -3.46, 10.99], [-5.96, -2.06, 13.17], [-1.25, 3.47, 13.16], [-3.52, 4.79, 13.16], [-4.77, 4.13, 15.32], [-4.76, -1.3, 15.32], [-0.01, 1.29, 15.32], [-3.58, 6.18, 17.46], [-5.95, -0.8, 17.5], [-5.97, -3.32, 17.51], [-1.19, 6.19, 6.73], [-3.61, -0.73, 6.62], [-5.93, 0.73, 6.62], [-0.0, 4.13, 8.82], [-7.15, 2.82, 8.82], [-2.38, 5.44, 8.82], [-5.96, 2.06, 10.99], [-1.14, 7.59, 10.99], [-1.24, 4.79, 10.99], [-1.19, 6.19, 13.18], [-3.64, -0.66, 13.15], [-5.9, 0.66, 13.17], [-0.0, 4.13, 15.32], [-7.12, 2.79, 15.39], [-2.39, 5.44, 15.32], [-5.96, 2.06, 17.61], [-1.22, -0.68, 17.5], [-1.29, 4.78, 17.5], [-5.95, -2.06, 29.22], [-4.76, 0.01, 27.46], [-3.56, 6.2, 27.46], [-5.95, -2.06, 25.37], [-4.76, 0.01, 23.39], [-3.57, -2.06, 23.3], [-5.95, -2.07, 21.37], [-4.75, -0.03, 19.32], [-3.57, -2.06, 19.96], [-5.95, 2.07, 29.22], [-4.76, 4.14, 27.46], [-3.56, 2.07, 27.46], [-5.95, 2.07, 25.37], [-4.76, 4.13, 23.39], [-3.57, 2.07, 23.4], [-5.96, 2.07, 21.34], [-4.75, 4.15, 19.36], [-3.54, 2.07, 19.34], [-2.37, 0.0, 29.22], [-1.18, 2.07, 27.46], [-7.14, 4.14, 27.46], [-2.38, 0.01, 25.37], [-1.19, 2.07, 23.3], [-7.15, -4.12, 23.4], [-2.38, -0.0, 21.36], [-1.19, 2.06, 19.95], [-0.01, 0.02, 19.32], [-2.37, 4.13, 29.22], [-1.18, 6.2, 27.46], [-7.14, 0.01, 27.46], [-2.38, 4.13, 25.37], [-1.19, 6.2, 23.4], [-7.14, 0.0, 23.39], [-2.37, 4.13, 21.37], [-1.22, 6.19, 19.33], [-0.01, 4.1, 19.36]], "relaxed_positions_A": [[-3.57, 2.06, 6.73], [-6.0, 3.4, 6.62], [-1.16, 0.73, 6.62], [-2.38, 0.0, 8.82], [-2.38, 2.82, 8.82], [-4.77, 1.31, 8.82], [-1.19, 2.06, 10.99], [-3.52, 3.47, 10.99], [-3.63, 0.67, 10.99], [-3.58, 2.06, 13.18], [-6.03, 3.47, 13.19], [-1.13, 0.66, 13.17], [-2.38, 0.0, 15.33], [-2.37, 2.82, 15.35], [-4.78, 1.33, 15.43], [-1.19, 2.06, 17.49], [-3.48, 3.49, 17.57], [-3.52, 0.68, 17.56], [-5.96, -2.06, 6.73], [-1.23, 3.4, 6.62], [-3.54, 4.86, 6.62], [-4.77, 4.13, 8.82], [-4.76, -1.31, 8.82], [-0.0, 1.31, 8.82], [-3.58, 6.19, 10.99], [-5.91, -0.66, 10.99], [-6.01, -3.46, 10.99], [-5.96, -2.06, 13.17], [-1.25, 3.47, 13.18], [-3.51, 4.79, 13.18], [-4.77, 4.12, 15.34], [-4.76, -1.29, 15.35], [-0.01, 1.3, 15.35], [-3.57, 6.2, 17.49], [-5.98, -0.81, 17.56], [-5.94, -3.32, 17.56], [-1.19, 6.19, 6.73], [-3.61, -0.73, 6.62], [-5.93, 0.73, 6.62], [-0.0, 4.13, 8.82], [-7.15, 2.82, 8.82], [-2.38, 5.44, 8.82], [-5.96, 2.06, 10.99], [-1.14, 7.59, 10.99], [-1.24, 4.79, 10.99], [-1.18, 6.2, 13.18], [-3.64, -0.65, 13.17], [-5.89, 0.66, 13.19], [0.0, 4.14, 15.34], [-7.13, 2.8, 15.43], [-2.39, 5.43, 15.35], [-5.96, 2.07, 17.66], [-1.24, -0.68, 17.56], [-1.29, 4.77, 17.57], [-5.95, -2.07, 29.37], [-4.76, 0.0, 27.6], [-3.56, 6.19, 27.6], [-5.96, -2.06, 25.52], [-4.77, 0.0, 23.55], [-3.57, -2.05, 23.47], [-5.96, -2.06, 21.51], [-4.76, -0.03, 19.36], [-3.57, -2.07, 20.01], [-5.95, 2.06, 29.37], [-4.76, 4.13, 27.6], [-3.56, 2.07, 27.6], [-5.96, 2.06, 25.52], [-4.77, 4.12, 23.53], [-3.58, 2.07, 23.56], [-5.96, 2.07, 21.43], [-4.76, 4.14, 19.45], [-3.55, 2.07, 19.39], [-2.37, -0.0, 29.37], [-1.18, 2.07, 27.6], [-7.14, 4.13, 27.6], [-2.38, -0.0, 25.52], [-1.2, 2.05, 23.47], [-7.14, -4.13, 23.55], [-2.38, 0.0, 21.46], [-1.19, 2.07, 20.01], [-0.01, 0.03, 19.36], [-2.37, 4.13, 29.37], [-1.18, 6.19, 27.6], [-7.14, 0.0, 27.6], [-2.38, 4.13, 25.52], [-1.19, 6.19, 23.56], [-7.14, 0.01, 23.53], [-2.38, 4.13, 21.52], [-1.21, 6.19, 19.39], [-0.01, 4.12, 19.45]], "largest_force_eV_per_A": 0.037}, "run_times": ["structure search with the learned potential PET-MAD and D3 (90 atoms): 123 s on 16 vCPUs (AMD EPYC).", "r²SCAN+rVV10 relaxation of a slab in our DFT code, 3 runs (36 to 90 atoms): 230 to 559 s each on 16 vCPUs (Intel Xeon).", "r²SCAN+rVV10 single point of a slab in our DFT code, 3 runs (36 to 90 atoms): 316 to 1,741 s each on 16 vCPUs (Intel Xeon).", "r²SCAN+rVV10 relaxation of a slab in our DFT code, 2 runs (54 to 90 atoms): 94 to 184 s each on 16 vCPUs (Intel Xeon).", "r²SCAN+rVV10 single point of a slab in our DFT code, 2 runs (54 to 90 atoms): 108 to 385 s each on 16 vCPUs (Intel Xeon)."]}